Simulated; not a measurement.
{"property": "formation energy and charge levels of a defect in a 2D semiconductor or insulator", "host": "monolayer HfS₂ (1T)", "formula": "HfS2", "defect": "Si on a site of Hf beside a vacancy on a site of S", "symbol": "Si_Hf–v_S", "series": ["Atoms on a site of Hf, beside a vacancy on a site of S, in monolayer HfS₂, with what is put in changing", "Monolayers with Si on the site of a cation beside a vacancy on the site of an anion, with the host changing"], "method": "Plane-wave PAW DFT in our DFT code, on a free-standing monolayer that repeats only in its plane, with no symmetry and no vibrations. r²SCAN+rVV10 made 69 rough relaxations in a cell of 36 sites at one k-point, from different sites, remade bonds, random moves and net spins, and from the lowest neutral shapes among 120 relaxations in a learned potential. The search had no starts from the learned potential PET-MAD. In 3,051 other cases its starts gave a neutral form over 0.1 eV (4% of a typical gap) below the other first starts' in 1.0%, and such a form of another defect in 2.4%. That test covered only neutral states. r²SCAN+rVV10 relaxed the lowest few at each charge in the main cell of 108 sites at Γ, and HSE06, which has no dispersion here, relaxed the lowest few of those, and each charge's shape at the next. r²SCAN+rVV10 also tried HSE06's lowest. rev-vdW-DF2 relaxed only r²SCAN+rVV10's lowest, or failing that HSE06's. Each of these three functionals has its own lattice, which is held. Forces were brought under 0.025 eV/Å. The charges from −2 to +2 were tried. The screened hybrid is a single point on HSE06's structure. It is r²SCAN with a share of exact exchange that follows the sheet's calculated screening, from 10% at short range to 100% at long range. Spin–orbit coupling is only in the values that name it, which are single points with any moment along the normal. Each listed charge's lowest state in the main cell was tested by our DFT code's search for lower electronic states. A charged cell is corrected to a lone defect by our own form of the dielectric-slab correction (after Komsa and others, Phys. Rev. X 4, 031044), with r²SCAN+rVV10's static polarisabilities and the far atoms' potentials.", "lab_check_and_known_error": "This kind missed its lab check for levels, sites and ionisation energies, and passed it for the type of doping. The levels were measured by tunnelling in Mo and W dichalcogenides on substrates, while these sheets are free, and are themselves uncertain by 0.1 to 0.35 eV. With spin–orbit shifts added, HSE06's one-electron levels missed 21 measured depths by 0.30 eV on average (14% of the gap, against a mark of 10%), mostly by being shallower, and ordered 87% of clearly different pairs rightly. Its charge transition levels missed 12 by 0.29 eV (15%), the screened hybrid's by 0.27 (14%), and both ordered only 55% rightly. HSE06 had the measured type of doping in 24 of 26 cases, and the site, shape or spin in 10 of 14, some of them measured on thicker crystals, and two hosts' ionisation energies missed by 3% on average. Before doubtful measurements were set aside those were 25 of 29, 10 of 15 and, for three hosts, 6%. No formation energy was checked against a measurement. In r²SCAN+rVV10, and mostly in Mo and W dichalcogenides, a cell about twice as large moved formation energies and levels by 0.02 eV on average (under 1% of the mean energy or gap), though a shallow carrier's can move by 0.2. In that functional VASP repeated 49 formation energies to 0.02 eV on average (0.7% of their mean size), and 99 levels to under 0.01 eV (0.3% of the gap). In 59 cases from across this kind, a search with three times the starts found an HSE06 state that was over 0.1 eV lower (4% of a typical gap) at 10 of 195 charges, by up to 0.85 eV, though at none in a Mo or W dichalcogenide.", "definitions": "A defect counts as named while its guests stay near their sites and no other atom leaves its own by most of a bond. Other defects of the same atoms, such as swaps, weren't searched in full. Charge transition levels are thermodynamic, between the lowest shapes and spins found at each charge, and include the weakly screened energy of charging a sheet in vacuum. Of the band gaps, only the screened hybrid's and G₀W₀'s have that energy too, so a level just beyond another method's edge (a negative depth) can be inside a free sheet's gap. The screened hybrid's depths can be a few tenths of an eV too large, as its gap is mostly wider than G₀W₀'s and lacks spin–orbit coupling. A substrate or a dielectric would narrow the gap, and make donors and acceptors shallower. A carrier spreads over the cell if its mean weight on the outer half of the atoms is over 60% of that on all. A charge that is only such a carrier isn't counted, and a method that doesn't hold a charge has no value for its levels. A defect that is positive at mid-gap acts as a donor, and one that is negative as an acceptor, while a neutral one may still be a deep trap. There two charges are given where a level lies within 0.1 eV, and a neutral defect's spread carrier counts as given up. The screening length is 2π times the in-plane polarisability. One-electron levels are Kohn–Sham eigenvalues above that method's valence band, aligned by the far atoms with no charge correction. They're among the ten bands on either side of the last filled one, less those that spread over the cell. Without spin or spin–orbit coupling each holds two electrons. HSE06's solid reservoirs have r²SCAN+rVV10's cells, which are scaled to its own minimum unless they hold layers, chains or molecules. In a limit that is rich in one of the host's elements, the monolayer sets the other's, and no further compound is considered. A method in which the monolayer is unstable against its elements has no such limits. Heights count from the bent sheet, and nearest atoms are in Å from the defect's middle, with z along the normal. Moments are Hirshfeld's. A small v is a vacancy.", "notes": ["In HSE06 the level to the charge -1 lies well inside the conduction band, and isn't listed.", "In HSE06 the level to the charge -2 lies well inside the conduction band, and isn't listed."], "host_values": {"lattice_constants_Å": {"HSE06": [3.649], "r²SCAN+rVV10": [3.633], "rev-vdW-DF2": [3.629]}, "bonds_in_HSE06_Å": {"Hf–S": [2.55]}, "band_gap_eV": {"HSE06": 2.18, "screened hybrid": 3.05, "r²SCAN+rVV10": 1.63, "rev-vdW-DF2": 1.22, "r²SCAN+rVV10 with spin–orbit coupling": 1.56, "G₀W₀ from r²SCAN, on HSE06's structure": 3.04}, "valence_band_from_the_vacuum_eV": {"HSE06": -7.06, "screened hybrid": -7.5, "r²SCAN+rVV10": -6.71, "rev-vdW-DF2": -6.52, "r²SCAN+rVV10 with spin–orbit coupling": -6.64}, "static_screening_length_in_r²SCAN+rVV10_Å": 101.8, "carriers_trapped_by_the_perfect_sheet": {"about": "In the same cells and methods, the sheet with no defect was searched for a pair of holes or of electrons that traps itself, from joined atoms and broken bonds, and in HSE06 for a single carrier, from a few distortions. A positive depth means that they are lower trapped than in the band, and a negative one that the state is metastable. No barrier to trapping was calculated, and none of this was checked against a measurement.", "states": [{"carriers": "two holes", "structure_in_HSE06": "Of the host's atoms, these have drawn together: S–S from 3.65 to 2.09 Å. Of the host's atoms, these have drawn apart: Hf–S from 2.55 to 3.66 Å (×2). The sheet bends by 0.2 Å across the cell.", "transition": "(+2/0)", "above_the_valence_band_eV": {"HSE06": -0.27, "screened hybrid": 0.06, "r²SCAN+rVV10": -0.7}}]}, "formation_energy_eV_per_formula_unit": {"HSE06": -5.32, "r²SCAN+rVV10": -5.21, "rev-vdW-DF2": -4.72}}, "formation_energy_when_neutral_eV": {"caution": "Some of these results are doubtful; see the notes after them.", "from diamond-structure Si, hcp Hf and α-S": {"HSE06": 6.84, "r²SCAN+rVV10": 6.93, "rev-vdW-DF2": 6.07}, "on the two limits": "They are lower bounds, since a guest's own compounds with the host's elements may form first, which can raise them by several eV.", "Hf-rich, with Si from diamond-structure Si": {"HSE06": 4.18, "r²SCAN+rVV10": 4.32, "rev-vdW-DF2": 3.71}, "S-rich, with Si from diamond-structure Si": {"HSE06": 1.52, "r²SCAN+rVV10": 1.72, "rev-vdW-DF2": 1.36}, "notes_on_the_results": {"caution": ["The defect overlaps its images, so this value depends on the cell's size. In r²SCAN+rVV10 it moves by +0.25 eV from Γ to the zone's boundary."]}}, "energy_to_part_it_into_its_two_neutral_defects_eV": {"HSE06": 1.52, "r²SCAN+rVV10": 1.3, "rev-vdW-DF2": 1.16}, "charge_with_the_Fermi_level_at_mid_gap": {"HSE06": "+2", "screened hybrid": "+2", "r²SCAN+rVV10": "+2", "rev-vdW-DF2": "+2 or +1"}, "charges_stable_within_the_gap": {"HSE06": [2, 1, 0], "screened hybrid": [2, 1, 0]}, "charge_transition_levels": [{"transition": "(+2/+1)", "from_the_vacuum_eV": {"HSE06": -5.68, "screened hybrid": -5.69, "r²SCAN+rVV10": -5.79, "rev-vdW-DF2": -5.96, "r²SCAN+rVV10 with spin–orbit coupling": -5.79}, "above_the_valence_band_eV": {"HSE06": 1.38, "screened hybrid": 1.8, "r²SCAN+rVV10": 0.92, "rev-vdW-DF2": 0.56, "r²SCAN+rVV10 with spin–orbit coupling": 0.85}, "below_the_conduction_band_eV": {"HSE06": 0.81, "screened hybrid": 1.25, "r²SCAN+rVV10": 0.7, "rev-vdW-DF2": 0.66, "r²SCAN+rVV10 with spin–orbit coupling": 0.71}}, {"transition": "(+1/0)", "from_the_vacuum_eV": {"HSE06": -5.49, "screened hybrid": -5.52, "r²SCAN+rVV10": -5.5, "rev-vdW-DF2": -5.71, "r²SCAN+rVV10 with spin–orbit coupling": -5.5}, "above_the_valence_band_eV": {"HSE06": 1.57, "screened hybrid": 1.97, "r²SCAN+rVV10": 1.21, "rev-vdW-DF2": 0.81, "r²SCAN+rVV10 with spin–orbit coupling": 1.14}, "below_the_conduction_band_eV": {"HSE06": 0.61, "screened hybrid": 1.08, "r²SCAN+rVV10": 0.42, "rev-vdW-DF2": 0.42, "r²SCAN+rVV10 with spin–orbit coupling": 0.42}}], "agreement_of_the_methods": "HSE06, r²SCAN+rVV10 and rev-vdW-DF2 agree on the sign of the formation energy from the elements, and span 0.86 eV, or 12% of the largest. HSE06, screened hybrid, r²SCAN+rVV10 and rev-vdW-DF2 agree on its charge at mid-gap, though a level lies close to there. From the vacuum, the 4 functionals' (+2/+1) levels span 0.28 eV, or 13% of HSE06's gap. From the vacuum, the 4 functionals' (+1/0) levels span 0.22 eV, or 10% of HSE06's gap.", "states": [{"charge": 2, "method": "HSE06", "net_spin_μB": 0, "structure": "One Si lies 0.64 Å along the normal and 0.47 Å sideways from a site of Hf, with 4 S at 2.12 and 2.15 (×3) Å and 2 Hf at 3.35 and 3.38 Å. From it, that site's other neighbours are 1 S at 3.60 Å. A site of S is empty, and around it Hf–Hf is 4.12 Å, against 3.65 Å in the perfect sheet. The two sites are 2.55 Å apart. The sheet bends by 0.4 Å across the cell.", "Bader_charges_e": ["Si +2.67"], "one_electron_levels_in_the_gap_eV": {"HSE06": [], "r²SCAN+rVV10 with spin–orbit coupling": []}, "charge_correction_eV": 1.88, "nearest_atoms": ["Si -1.12 0.41 -0.60", "S 0.79 1.42 -0.70", "S -2.15 -0.30 1.14", "S -2.51 1.76 -1.46", "S -0.76 -1.40 -1.71", "Hf 3.16 0.74 -0.05", "S -0.83 3.00 1.88", "Hf 1.10 -2.81 -0.48", "Hf -4.40 0.67 0.02", "Hf -2.58 -2.60 -0.16", "S 2.87 -1.33 -1.46", "S -0.60 -3.51 1.16", "S 2.80 -3.54 1.17", "S 3.00 2.63 1.58", "S 4.71 -0.46 1.40", "Hf 0.98 3.82 0.53", "Hf -2.48 3.85 0.34", "S -4.37 -1.42 -1.47"], "next_states_found": [{"higher_by_eV": {"HSE06": 0.11}, "net_spin_μB": 0, "structure": "One Si lies 0.20 Å along the normal and 0.39 Å sideways from a site of Hf, with 5 S at 2.15, 2.27 (×2) and 2.30 (×2) Å and 2 Hf at 3.37 Å. Around a taken site of Hf, S–S has closed from 3.65 to 3.14 Å and S–S has closed from 3.65 to 3.18 Å. A site of S is empty, and around it Hf–Hf is 4.12 Å, against 3.65 Å in the perfect sheet. The two sites are 2.55 Å apart."}]}, {"charge": 1, "method": "HSE06", "net_spin_μB": 1, "structure": "One Si lies 0.15 Å along the normal and 0.37 Å sideways from a site of Hf, with 5 S at 2.17, 2.30 (×2) and 2.37 (×2) Å and 2 Hf at 3.36 Å. A site of S is empty, and around it Hf–Hf is 4.15 Å, against 3.65 Å in the perfect sheet. The two sites are 2.54 Å apart.", "largest_moments_μB": ["Si 0.15", "Hf 0.09", "Hf 0.09", "Hf 0.05", "Hf 0.05"], "Bader_charges_e": ["Si +2.19"], "one_electron_levels_in_the_gap_eV": {"HSE06": ["1.57: up, filled, 44% on S, 42% on Hf, 14% on Si", "2.01: down, empty, 49% on Hf, 42% on S, 9% on Si"], "r²SCAN+rVV10 with spin–orbit coupling": ["1.19: filled", "1.42: empty"]}, "charge_correction_eV": 0.48, "nearest_atoms": ["Si -1.07 0.62 -0.18", "S -2.57 1.48 -1.48", "S -0.72 -1.46 -1.26", "S 0.90 1.35 -1.27", "S -0.78 2.36 1.30", "S -2.43 -0.50 1.30", "Hf 1.02 -2.99 -0.33", "Hf 3.10 0.61 -0.34", "Hf -2.58 3.62 0.03", "Hf -4.42 0.42 0.03", "S 2.81 -1.63 -1.48", "S 4.62 -0.55 1.27", "S 2.80 -3.73 1.28", "S 2.93 2.46 1.33", "S -0.67 -3.77 1.34", "Hf -2.57 -2.72 -0.02", "Hf 1.06 3.58 -0.04"], "next_states_found": [{"higher_by_eV": {"HSE06": 0.21}, "net_spin_μB": 1, "structure": "One Si lies 0.65 Å along the normal and 0.46 Å sideways from a site of Hf, with 4 S at 2.12 and 2.15 (×3) Å and 2 Hf at 3.36 and 3.38 Å. From it, that site's other neighbours are 1 S at 3.58 Å. A site of S is empty, and around it Hf–Hf is 4.13 Å, against 3.65 Å in the perfect sheet. The two sites are 2.54 Å apart. The sheet bends by 0.3 Å across the cell."}]}, {"charge": 0, "method": "HSE06", "net_spin_μB": 0, "structure": "One Si lies 0.12 Å along the normal and 0.26 Å sideways from a site of Hf, with 3 S at 2.25 and 2.36 (×2) Å and 2 Hf at 3.39 Å. From it, that site's other neighbours are 2 S at 2.75 Å. A site of S is empty, and around it Hf–Hf is 4.21 Å, against 3.65 Å in the perfect sheet. The two sites are 2.54 Å apart. The sheet bends by 0.2 Å across the cell.", "Bader_charges_e": ["Si +1.41"], "one_electron_levels_in_the_gap_eV": {"HSE06": ["1.09: filled, 47% on S, 26% on Hf, 26% on Si"], "r²SCAN+rVV10 with spin–orbit coupling": ["1.16 (×2): filled"]}, "nearest_atoms": ["Si 0.00 -1.18 0.01", "S 0.00 -2.94 -1.40", "S -1.82 -1.92 1.32", "S 1.82 -1.92 1.32", "S -1.87 0.11 -1.55", "S 1.87 0.11 -1.55", "Hf -2.11 2.28 -0.49", "Hf 2.11 2.28 -0.49", "Hf -1.83 -4.04 0.01", "Hf 1.83 -4.04 0.01", "S -1.83 4.19 1.20", "S 1.84 4.19 1.20", "S 3.59 1.25 1.23", "S -3.59 1.25 1.24", "S 0.00 3.19 -1.57", "Hf 3.63 -0.91 -0.17", "Hf -3.63 -0.91 -0.17"], "next_states_found": [{"higher_by_eV": {"HSE06": 0.36}, "net_spin_μB": 2, "structure": "One Si lies 0.15 Å along the normal and 0.36 Å sideways from a site of Hf, with 5 S at 2.17, 2.30 (×2) and 2.37 (×2) Å and 2 Hf at 3.37 Å. A site of S is empty, and around it Hf–Hf is 4.17 Å, against 3.65 Å in the perfect sheet. The two sites are 2.54 Å apart."}, {"higher_by_eV": {"HSE06": 0.78}, "net_spin_μB": 0, "structure": "One Si lies 0.38 Å along the normal and 0.65 Å sideways from a site of Hf, with 4 S at 2.38 (×2) and 2.42 (×2) Å and 2 Hf at 3.23 Å. From it, that site's other neighbours are 1 S at 3.65 Å. Around a taken site of Hf, S–S has closed from 3.65 to 3.19 Å. A site of S is empty, and around it Hf–Hf is 3.88 Å, against 3.65 Å in the perfect sheet. The two sites are 2.55 Å apart. The sheet bends by 0.2 Å across the cell."}]}], "lowest_neutral_shapes_of_the_search": [{"method": "r²SCAN+rVV10, roughly, in the small cell", "above_the_lowest_eV": 0.0, "net_spin_μB": 0, "structure": "One Si lies 0.21 Å along the normal and 0.27 Å sideways from a site of Hf, with 3 S at 2.25 and 2.33 (×2) Å and 2 Hf at 3.38 Å. From it, that site's other neighbours are 2 S at 2.75 and 2.84 Å. A site of S is empty, and around it Hf–Hf is 4.13 Å, against 3.63 Å in the perfect sheet. The two sites are 2.54 Å apart."}, {"method": "r²SCAN+rVV10, roughly, in the small cell", "above_the_lowest_eV": 0.04, "net_spin_μB": 0, "structure": "One Si lies 0.29 Å sideways from a site of Hf, with 5 S at 2.24, 2.37 (×2) and 2.54 (×2) Å and 2 Hf at 3.38 Å. A site of S is empty, and around it Hf–Hf is 4.14 Å, against 3.63 Å in the perfect sheet. The two sites are 2.54 Å apart."}, {"method": "r²SCAN+rVV10, roughly, in the small cell", "above_the_lowest_eV": 0.36, "net_spin_μB": 0, "structure": "One Si lies 1.05 Å sideways from a site of Hf, with 3 S at 2.20 and 2.23 (×2) Å and 3 Hf at 2.77, 3.27 and 3.30 Å. From it, that site's other neighbours are 2 S at 3.67 and 3.70 Å. A site of S is empty, and around it Hf–Hf is 3.87 Å, against 3.63 Å in the perfect sheet. The two sites are 2.54 Å apart."}], "run_times": ["r²SCAN+rVV10 single point in our DFT code (36 atoms): 14 s on 4 vCPUs (AMD EPYC).", "r²SCAN+rVV10 rough relaxations of the search, up to eight in turn, in our DFT code, 17 runs (35 atoms): 38 to 816 s each on 4 vCPUs (AMD EPYC 9755).", "relaxations with a learned potential, and not DFT (35 atoms): 4 s on one shared H100.", "r²SCAN+rVV10 single point in our DFT code, 6 runs (107 to 108 atoms): 43 to 207 s each on 16 vCPUs (AMD EPYC, AMD EPYC 9755).", "r²SCAN+rVV10 relaxation in our DFT code, 14 runs (107 atoms): 198 to 419 s each on 16 vCPUs (AMD EPYC 9755).", "HSE06 single point in our DFT code (108 atoms): 17 s on one H200.", "HSE06 relaxation in our DFT code, 13 runs (107 atoms): 15 to 28 s each on one H100.", "HSE06 search for a lower electronic state in our DFT code, 5 runs (107 atoms): 33 to 57 s each on one H100.", "r²SCAN+rVV10 search for a lower electronic state in our DFT code, 4 runs (107 atoms): 417 to 739 s each on 16 vCPUs (AMD EPYC 9755).", "screened hybrid single point in our DFT code (108 atoms): 38 s on one H200.", "screened hybrid single point with a search for a lower electronic state in our DFT code, 5 runs (107 atoms): 45 to 122 s each on one H100.", "rev-vdW-DF2 single point in our DFT code (108 atoms): 30 s on 16 vCPUs (AMD EPYC).", "rev-vdW-DF2 relaxation with a search for a lower electronic state in our DFT code, 5 runs (107 atoms): 132 to 390 s each on 16 vCPUs (AMD EPYC 9755).", "r²SCAN+rVV10 spin–orbit single point in our DFT code (108 atoms): 22 s on one H100.", "r²SCAN+rVV10 spin–orbit single point with a search for a lower electronic state in our DFT code, 4 runs (107 atoms): 23 to 40 s each on one H100."]}